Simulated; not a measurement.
{"formula": "CaRhCuSi2", "space_group": "I-4m2", "property": "optical response and colour of a metal", "method": {"name": "r²SCAN", "program": "dft", "known_error": "In our tests on 21 metals, its reflectance near 633 nm missed the measured one by 4 percentage points in the median, but by 19 to 28 in copper, TiN and AuAl₂, and in an earlier test by 38 in VN."}, "notes": ["The spectrum is that of independent particles, without local fields or spin–orbit coupling. The free electrons' damping isn't calculated, but taken as 0.1 eV. The transitions between bands are smeared by 0.1 eV, and their lifetimes, which would smooth peaks and dips, are left out.", "A reflectance is a flat surface's at normal incidence, and the colour is that of its mirror reflection in daylight. They and ε are means over polarisations. The film is free-standing and has that mean ε, and the sunlight is AM1.5G. The sphere is far smaller than the wavelength, and a value for a range is a mean over photon energy. The dip is the lowest clear local minimum from 390 to 750 nm, and its place is only rough.", "r²SCAN puts the filled d bands of Cu too high, so any transitions from them begin too low, in a true metal by some tenths of an eV.", "The lowest plasmon is taken as the first energy at which ε₁ rises through zero with an ε₂ under 2, or under 5 if that zero is sharp. The strongest peak of energy loss can lie far higher. Over 8 eV ε₁ often grazes zero, so the plasmon can be many eV wide, and another zero could have counted. Its energy hasn't been tested against measurement."], "values": {"unscreened_plasma_energy_of_free_electrons_eV": 5.1, "polarisation_of_plasmon_and_onset": "none, as they are those of the mean ε", "lowest_plasmon_eV": 16.21, "interband_onset_eV": null, "reflectance_percent": {"450 nm": 35, "550 nm": 50, "633 nm": 65, "650 nm": 67}, "permittivity_at_633_nm": {"ε1": -7.9, "ε2": 7.6}, "dip_in_reflectance": {"wavelength_nm": 430, "reflectance_percent": 33}, "interband_ε2": {"0.5 eV": 64, "0.75 eV": 54, "1 eV": 39, "1.25 eV": 19, "1.5 eV": 13, "2 eV": 6.9, "3 eV": 7.8, "5 eV": 6.5}, "plasmonic_quality_−ε1/ε2_at_633_nm": 1.0, "colour_CIELAB": {"L*": 76, "a*": 7, "b*": 17, "C*": 18}, "sunlight_absorbed_by_an_opaque_piece_percent": 36, "daylight_through_a_10_nm_film_percent": 49, "width_of_hyperbolic_range_eV": 0.0, "absorption_of_a_small_sphere_in_water_um2_per_um3": {"400 to 700 nm": 29, "700 to 1350 nm": 5.0}, "mean_interband_ε2_from_800_to_2500_nm": 37}, "structure": {"cell": {"a": 4.057, "c": 9.932}, "sites": [["Ca", "2a", 0, 0, 0], ["Rh", "2c", 0, 0.5, 0.25], ["Cu", "2d", 0, 0.5, 0.75], ["Si", "4e", 0, 0, 0.3769]], "relaxed_in": "r²SCAN", "starting_structure": "a calculated one from the Alexandria database"}, "ground_state": {"method": "r²SCAN", "program": "dft", "energy_above_hull_meV_per_atom": 68, "magnetic_order": "none"}, "notes_on_the_results": {"notes": ["The free electrons' plasma energy is 5.10 eV (5.1 across c and 5.2 along c). The mean ε₁ first rises through zero at 2.55 eV, but with an ε₂ of 6.9 that is too damped to count as a plasmon. The lowest zero that is sharp, or has little loss, is the plasmon at 16.21 eV.", "Up to 8 eV, the mean ε₂ of the transitions between bands has a local peak of 8.9 at 3.7 eV. It is already over 1 at 0.3 eV, the lowest energy that is looked at, so no onset is given. A clear window, in which it stays under 1 just above the plasmon, is looked for only where the plasmon lies under 5 eV.", "At 633 nm, depending on the polarisation, it reflects 64% across c and 68% along c, a contrast of 3 points by the unrounded values.", "Between 0.5 and 5 eV, a small sphere of it in water absorbs with its most prominent peak at 2.36 eV, where its cross-section for each volume is 37 μm² per μm³ and ε is −3.8 + 6.0i for the polarisation that absorbs most. By 5 eV that cross-section has risen further, to 60. The sphere's plasmon needs ε₁ near −3.5 and a small ε₂.", "From 3.84 eV to 4.54 eV, ε₁ is negative for one polarisation and positive for another, and that is the widest of several such stretches. But to count as hyperbolic it has to be larger in size than ε₂ in both, and no such range is 0.05 eV wide. Within that stretch it comes nearest at 4.33 eV, where ε is −0.79 + 6.8i across c and 1.0 + 8.6i along c."]}, "run_times": {"this_property": ["r²SCAN single point with independent-particle optics (5 atoms, 864 k-points, 65 bands, k·p interpolation between the k-points): 47 s on 4 vCPUs (AMD EPYC)."]}}